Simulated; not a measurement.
{"formula": "Ag5ZnAl6", "space_group": "C2/m", "property": "optical response and colour of a metal", "method": {"name": "r²SCAN", "program": "dft", "known_error": "In our tests on 21 metals, its reflectance near 633 nm missed the measured one by 4 percentage points in the median, but by 19 to 28 in copper, TiN and AuAl₂, and in an earlier test by 38 in VN."}, "notes": ["The spectrum is that of independent particles, without local fields or spin–orbit coupling. The free electrons' damping isn't calculated, but taken as 0.1 eV. The transitions between bands are smeared by 0.1 eV, and their lifetimes, which would smooth peaks and dips, are left out.", "A reflectance is a flat surface's at normal incidence, and the colour is that of its mirror reflection in daylight. They and ε are means over polarisations. The film is free-standing and has that mean ε, and the sunlight is AM1.5G. The sphere is far smaller than the wavelength, and a value for a range is a mean over photon energy. The dip is the lowest clear local minimum from 390 to 750 nm, and its place is only rough.", "r²SCAN puts the filled d bands of Ag too high, so any transitions from them begin too low, in a true metal by some tenths of an eV.", "The lowest plasmon is taken as the first energy at which ε₁ rises through zero with an ε₂ under 2, or under 5 if that zero is sharp. The strongest peak of energy loss can lie far higher. Over 8 eV ε₁ often grazes zero, so the plasmon can be many eV wide, and another zero could have counted. Its energy hasn't been tested against measurement."], "structure": {"cell": {"a": 5.022, "b": 8.83, "c": 8.948, "beta": 100.26}, "sites": [["Ag", "2a", 0, 0, 0], ["Ag", "4g", 0, 0.3325, 0], ["Ag", "4h", 0, 0.166, 0.5], ["Zn", "2d", 0, 0.5, 0.5], ["Al", "4i", 0.2534, 0, 0.749], ["Al", "8j", 0.2495, 0.3343, 0.7488]], "relaxed_in": "r²SCAN", "starting_structure": "a calculated one from the Alexandria database"}, "values": {"unscreened_plasma_energy_of_free_electrons_eV": 7.31, "least_unscreened_plasma_energy_over_polarisations_eV": 6.26, "polarisation_of_plasmon_and_onset": "in the direction in which the crystal conducts best", "lowest_plasmon_eV": 13.1, "interband_onset_eV": null, "reflectance_percent": {"450 nm": 72, "550 nm": 73, "633 nm": 77, "650 nm": 77}, "permittivity_at_633_nm": {"ε1": -18, "ε2": 19}, "dip_in_reflectance": {"wavelength_nm": 490, "reflectance_percent": 70}, "interband_ε2": {"0.5 eV": 115, "0.75 eV": 51, "1 eV": 35, "1.25 eV": 26, "1.5 eV": 22, "2 eV": 18, "3 eV": 12, "5 eV": 3.1}, "plasmonic_quality_−ε1/ε2_at_633_nm": 0.94, "colour_CIELAB": {"L*": 89, "a*": 2, "b*": 2, "C*": 3}, "sunlight_absorbed_by_an_opaque_piece_percent": 21, "daylight_through_a_10_nm_film_percent": 20, "width_of_hyperbolic_range_eV": 0.0, "absorption_of_a_small_sphere_in_water_um2_per_um3": {"400 to 700 nm": 9.9, "700 to 1350 nm": 2.6}, "mean_interband_ε2_from_800_to_2500_nm": 42}, "ground_state": {"method": "r²SCAN", "program": "dft", "energy_above_hull_meV_per_atom": 33, "magnetic_order": "none"}, "notes_on_the_results": {"notes": ["The free electrons' plasma energy is 7.31 eV (7.9 at 6° from a, 7.6 along b and 6.3 nearly perpendicular to the ab plane). The plasmon is given for light polarised in the direction in which the crystal conducts best. With the transitions between bands, the lowest plasmon lies at 13.10 eV, where that polarisation's ε₁ rises through zero and ε₂, with the free electrons' part, is 1.0.", "For light polarised in the direction in which the crystal conducts best, the ε₂ of the transitions between bands is already over 1 at 0.3 eV, the lowest energy that is looked at, so no onset is given. A clear window, in which it stays under 1 just above the plasmon, is looked for only where the plasmon lies under 5 eV.", "At 633 nm, by axis, ε is −26 + 13i along b, −25 + 14i along a and −4.1 + 31i perpendicular to the ab plane. Depending on the polarisation, the reflectance runs from 63 to 85%, a contrast of 22 points.", "The absorption of a small sphere of it in water has no strong, clear peak between 0.5 and 5 eV, but rises to 142 μm² per μm³ by 5 eV. The sphere's plasmon needs ε₁ near −3.5 and a small ε₂.", "From 1.37 eV to 1.76 eV, ε₁ is negative for one polarisation and positive for another. But to count as hyperbolic it has to be larger in size than ε₂ in both, and no such range is 0.05 eV wide. Within that stretch it comes nearest at 1.52 eV, where ε is −46 + 21i along b and 6.9 + 27i perpendicular to the ab plane."]}, "run_times": {"this_property": ["r²SCAN single point with independent-particle optics (12 atoms, 300 k-points, 124 bands, k·p interpolation between the k-points): 49 s on 16 vCPUs (AMD EPYC)."]}}